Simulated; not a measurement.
{"formula": "NiPd3Ge2", "space_group": "Ibam", "property": "band gap", "method": {"name": "HSE06, without phonons or spin–orbit coupling", "program": "dft", "known_error": "In our tests HSE06 closed several narrow gaps, of up to 0.3 eV, and an optical one of 0.75 eV. A zero can also be false where the real crystal has a lower symmetry."}, "structure": {"cell": {"a": 5.246, "b": 12.617, "c": 5.263}, "sites": [["Ni", "4a", 0, 0, 0.25], ["Pd", "4b", 0.5, 0, 0.25], ["Pd", "8j", 0.2475, 0.1823, 0], ["Ge", "8j", 0.2291, 0.8745, 0]], "relaxed_in": "r²SCAN", "starting_structure": "a calculated one from the Alexandria database"}, "values": {"band_gap_eV": 0.0}, "ground_state": {"method": "r²SCAN", "program": "dft", "energy_above_hull_meV_per_atom": 38, "band_gap_eV": 0.0, "magnetic_order": "none"}, "run_times": {"this_property": ["HSE06 single point with band energies (12 atoms, 75 k-points, bands at 10 k-points): 27 s on 16 vCPUs (AMD EPYC)."]}}